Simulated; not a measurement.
{"formula": "CaYAuTe3", "space_group": "Pnma", "property": "refractive index and optical absorption", "method": {"name": "r²SCAN+rVV10 by independent particles, moved to HSE06's gap, without excitons, local fields, phonons or spin–orbit coupling", "program": "dft", "known_error": "In our tests on 54 crystals with direct gaps over 1.2 eV, it missed the refractive index measured below the gap by 3% on average, while Abbe numbers were about a quarter too high, and absorption near the edge was often only half the measured."}, "notes": ["If p, d or f levels of Au and Te form a band edge, spin–orbit coupling mixes them, which can brighten a weak or forbidden transition, though not one that parity forbids, and can shrink the spread between polarisations.", "The onsets share the error of HSE06's gap. In our tests on 150 semiconductors to which it gave 1 to 4 eV, HSE06 missed the measured gap by 0.3 eV on average, and was up to about 1 eV too narrow in ionic ones.", "The remaining notes are on the crystal's structure and ground state.", "Without spin–orbit coupling, a narrow gap in r²SCAN+rVV10 of a compound of Sb, Te, Hg or Tl can be too wide as well as too narrow.", "With spin–orbit coupling a gap in r²SCAN+rVV10 is usually too narrow, so it needn't be nearer the real one than the gap without."], "caution": "Some of these results are doubtful; see the notes after them.", "values": {"refractive_index_at_long_wavelengths": 3.09, "electronic_permittivity": 9.58, "refractive_index_at_589_nm": 3.7, "refractive_index_at_589_nm_by_polarisation": {"along a": 3.85, "along b": 3.57, "along c": 3.67}, "birefringence_at_long_wavelengths": 0.075, "birefringence_at_589_nm": 0.278, "abbe_number": null, "onset_of_direct_absorption_at_1_per_μm_eV": 1.33, "onset_above_band_gap_eV": 0.08, "onset_of_direct_absorption_at_10_per_μm_eV": 2.33, "direct_absorption_at_589_nm_per_μm": 6.4, "efficiency_of_an_ideal_solar_cell_0.5_μm_thick_by_direct_absorption_percent": 26.1}, "structure": {"cell": {"a": 14.134, "b": 4.25, "c": 11.637}, "sites": [["Ca", "4c", 0.2117, 0.25, 0.0571], ["Y", "4c", 0.0056, 0.25, 0.3249], ["Au", "4c", 0.496, 0.25, 0.5882], ["Te", "4c", 0.1169, 0.25, 0.5566], ["Te", "4c", 0.3514, 0.25, 0.7491], ["Te", "4c", 0.3719, 0.25, 0.3781]], "relaxed_in": "r²SCAN+rVV10", "starting_structure": "a calculated one from the Open Quantum Materials Database"}, "ground_state": {"method": "r²SCAN+rVV10", "program": "dft", "energy_above_hull_meV_per_atom": 28, "magnetic_order": "none"}, "notes_on_the_results": {"notes": ["Every transition is moved up by 0.35 eV, which makes the least direct gap 1.31 eV, as in HSE06. The band gap in HSE06 is 1.24 eV, and without phonons nothing is absorbed between the two.", "The transition across r²SCAN+rVV10's least direct gap, at Γ, is forbidden or nearly so: its Kane energy 2|p|²/m is under 0.01 eV. The first transition at that point whose mean Kane energy is 1 eV or more lies 1.04 eV higher.", "Some polarisation reaches 1 per μm at 1.31 eV, and at 1.84 eV all of them do, a spread of 0.54 eV. By axis, it is first reached at 1.84 eV along a, 1.31 eV along b and 1.81 eV along c.", "Up to 8 eV, the mean ε₂, smoothed by 0.1 eV, has peaks of 0.59 at 1.4 eV and 14 at 3.2 eV.", "Light of 589 nm lies above the direct gap, so the index there is the real part of a complex one, which we haven't tested and which can change fast with the wavelength. The mean index rises by 0.3160 from 656 to 486 nm, for an Abbe number of 8.5, which doesn't count, since the crystal absorbs at or near those wavelengths.", "Sunlight (AM1.5G) offers 38.0 mA/cm² above the band gap of 1.24 eV, of which a film 500 nm thick on a mirror, with no reflection at its front, absorbs 30.2 by direct transitions. With only the radiative loss of a perfect absorber with that gap, a film's efficiency would be 26.1%.", "Spin–orbit coupling, which is left out, narrows the least direct gap by 0.15 eV, and may move the onsets by as much. The absorption at 589 nm could then be much stronger.", "The remaining notes are on the crystal's structure and ground state.", "The ground state's band edges weren't searched for again with spin–orbit coupling, so its gap with that may be too wide."]}, "run_times": {"this_property": ["HSE06 single point with band energies (24 atoms, 12 k-points, bands at 4 k-points): 28 s on 32 vCPUs (Intel Xeon).", "r²SCAN+rVV10 single point with independent-particle optics (24 atoms, 60 k-points, 30-point k-mesh for the optics, 339 bands, k·p interpolation between the k-points): 1.8 min on 16 vCPUs (Intel Xeon).", "r²SCAN+rVV10 single point with independent-particle optics (24 atoms, 60 k-points, 1 k-point for the optics, 78 empty bands): 28 s on 16 vCPUs (AMD EPYC).", "Together these used 50 vCPU-minutes."]}}